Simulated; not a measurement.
{"formula": "CaPt4P6", "space_group": "C2/c", "property": "spin–orbit splittings at the band edges", "method": {"name": "r²SCAN with spin–orbit coupling", "program": "dft", "known_error": "In our tests on 11 semiconductors with no atom heavier than tellurium, r²SCAN's split-off energies were typically 5% under the measured ones (in Carrier and Wei, arXiv:cond-mat/0403409), while its gaps are usually too narrow, and its spin splittings have had only one test against measurement (Sakano et al., arXiv:1205.3005)."}, "notes": ["The bands, and so the gap, were made self-consistent with spin–orbit coupling, with no atom moved.", "The crystal has an inversion, which with time reversal keeps every level twofold, so no band's spins are split.", "Coordinates of k are in the reciprocal axes of the conventional cell."], "caution": "The crystal's structure or ground state is in some doubt; see the notes after the results.", "values": {"r²SCAN_gap_without_the_coupling_eV": 0.41, "r²SCAN_gap_with_the_coupling_eV": 0.47, "valence_top_at": "near k = (0.4, 0.4, −0.03)", "conduction_bottom_at": "near k = (0.5, 0, 0)", "valence_spin_splitting_meV": 0, "valence_spin_splitting_coefficient_α_eV_Å": 0, "conduction_spin_splitting_meV": 0, "conduction_spin_splitting_coefficient_α_eV_Å": 0}, "structure": {"cell": {"a": 8.194, "b": 7.996, "c": 11.469, "beta": 90.79}, "sites": [["Ca", "4e", 0, 0.0905, 0.25], ["Pt", "4a", 0, 0, 0], ["Pt", "4b", 0, 0.5, 0], ["Pt", "8f", 0.218, 0.2113, 0.7502], ["P", "8f", 0.1103, 0.4816, 0.6948], ["P", "8f", 0.1374, 0.2465, 0.9483], ["P", "8f", 0.2482, 0.3638, 0.4461]], "relaxed_in": "r²SCAN", "starting_structure": "a guess, made by putting other elements into another crystal's structure, and relaxing or resizing it with learned potentials"}, "ground_state": {"method": "r²SCAN", "program": "dft", "energy_above_hull_meV_per_atom": 0, "magnetic_order": "none"}, "notes_on_the_results": {"notes": ["Without the coupling, neither edge is a threefold level that lies clear of the other bands, so no split-off energy is given.", "The remaining notes are on the crystal's structure and ground state.", "In r²SCAN, a gap as narrow as this crystal's is often half the real one, or less."]}, "run_times": {"this_property": ["r²SCAN+SOC single point with band energies (22 atoms, 48 k-points, with a search for the band edges over many further k-points): 35 s on 16 vCPUs (AMD EPYC)."]}}